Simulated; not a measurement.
{"material": "amorphous Si₀.₈Be₀.₂O₁.₈ on Si", "family": "amorphous insulators on silicon, germanium and other cubic channels", "design": {"channel": "Si", "host": "Si", "guest": "Be", "share": 0.2, "nitrogen": 0}, "what": "one periodic stack of amorphous Si₀.₈Be₀.₂O₁.₈ and Si(001), with two interfaces", "formula": "Be9O97Si124", "method": "A stack is periodic, with two abrupt interfaces on Si(001), and has no native oxide, interlayer, hydrogen or fixed charge. The insulator has just enough extra anions to take the electrons of the faces' cut bonds. The insulator was melted and quenched between the faces by the learned potential PET-MAD, with every mass set to 25 u, under restraints that keep the channel whole, its back bonds free of anions, the anions apart and the film unpolarised. Then r²SCAN relaxed it for up to about eight steps at one k-point, with the channel's inner planes held, and lined up the two sides by the potentials at their atoms. The insulator's edges are medians over 6 cells of the glass alone, which PET-MAD quenched and r²SCAN relaxed. They are from PBE0 with 1/ε∞ of exact exchange, in one snapshot of PET-MAD's zero-point and 300 K vibrations. The channel's edges are HSE06's at r²SCAN's lattice, with the valence edge raised as spin–orbit coupling raises r²SCAN's. The code is our DFT code, but for the channel's lattice and spin–orbit shift and the glass's ε∞, which are VASP's.", "check_against_measurements": {"summary": "This method failed its check, against internal photoemission from one group on 12 channels and photoemission from seven groups on silicon. Between channels, a change in the insulator's conduction edge over the channel's valence edge was 0.68 eV off (root mean square), where 0.5 was allowed and predicting no change gives 0.70. A change of insulator was 0.69 eV off for electrons, against 0.64, and 0.87 for holes, against 0.92. Without silica, both were about twice as far off as predicting no change. Against internal photoemission, the conduction edges of insulators other than silica lay 0.5 eV too low on silicon, on average, and 0.5 eV too high on germanium. Barriers for holes were 0.7 eV too high on average, and Al₂O₃'s and HfO₂'s on silicon 0.9 to 2.3 eV too high. Nine of the alloy channels weren't compared, SiGe among them. The channel's gap, which the barrier for electrons subtracts, is unchecked, as are the density, the permittivity and the bonds.", "properties": {}}, "caveats": ["The potential feels no long-range field, and it sets where the ions near the interface end up, and so the interface's dipole. Melting eight pairs again in r²SCAN moved their mean barriers by up to 0.7 eV, and the standard errors leave that out.", "A stack has a gap if r²SCAN gives it over 0.3 eV at its one k-point. The others are averaged in, and the mean is unsound if they are the majority.", "By our own rule, a cell is partly crystallised if its cations' strongest Bragg peak is over half a perfect crystal's. Glassy ones have 0.15 to 0.4 of it, and some lie between.", "The hybrid's gaps of these glasses can miss those of real films by about 2 eV either way. Silica's is 9.9 eV against a measured 8.9 (Afanas'ev and Stesmans, 2000)."], "against_photoemission": "This very pair wasn't compared. In the check's SiO₂ on Si, the insulator's conduction edge over the channel's valence edge is 0.11 eV below the median of 3 series of measurements (whose values span 0.2 eV), and the barrier for holes is 1.13 eV above the median of 5 series of measurements (whose values span 0.5 eV). This design may miss by another amount.", "this_stack": {"electron_barrier_ev": 2.355, "hole_barrier_ev": 5.82, "r2scan_gap_at_one_k_point_ev": 1.058}, "mean_of_all_stacks": {"electron_barrier_ev": 3.11, "hole_barrier_ev": 5.065, "percent_with_a_gap": 80.0}, "partly_crystallised": false, "strongest_bragg_peak_of_the_cations": 0.236, "mean_atom_of_the_channel_faces": {"bonds_to_insulator_anions": 2.0, "bonds_to_insulator_cations": 0.0, "bonds_along_the_face": 0.0, "share_with_under_four_bonds": 0.062}, "largest_force_left_ev_angstrom": 0.111, "quench_ps": 13.8, "structure_from_learned_potential": {"lattice_angstrom": [[10.88, 0.0, 0.0], [0.0, 10.88, 0.0], [0.0, 0.0, 31.308]], "sites_fractional": [["Si", 0.9773, 0.0046, 0.4334], ["Si", 0.2832, 0.3024, 0.4262], ["Si", 0.0248, 0.5479, 0.4416], ["Si", 0.2331, 0.7474, 0.4238], ["Si", 0.5246, 0.9928, 0.4402], ["Si", 0.7194, 0.206, 0.4291], ["Si", 0.4465, 0.5324, 0.4435], ["Si", 0.7806, 0.7897, 0.4408], ["Si", 0.1099, 0.3835, 0.3963], ["Si", 0.379, 0.1236, 0.3988], ["Si", 0.118, 0.8933, 0.3902], ["Si", 0.374, 0.632, 0.3843], ["Si", 0.6283, 0.3665, 0.3909], ["Si", 0.8691, 0.1228, 0.3866], ["Si", 0.6318, 0.8714, 0.3921], ["Si", 0.874, 0.6358, 0.397], ["Si", 0.9997, 0.2531, 0.3486], ["Si", 0.2537, 0.0087, 0.3493], ["Si", 0.9984, 0.7537, 0.3486], ["Si", 0.245, 0.496, 0.3475], ["Si", 0.4924, 0.2499, 0.3493], ["Si", 0.7464, 0.9964, 0.3456], ["Si", 0.5074, 0.7535, 0.3463], ["Si", 0.7531, 0.5043, 0.3507], ["Si", 0.125, 0.125, 0.3041], ["Si", 0.375, 0.375, 0.3041], ["Si", 0.125, 0.625, 0.3041], ["Si", 0.375, 0.875, 0.3041], ["Si", 0.625, 0.125, 0.3041], ["Si", 0.875, 0.375, 0.3041], ["Si", 0.625, 0.625, 0.3041], ["Si", 0.875, 0.875, 0.3041], ["Si", 0.0, 0.0, 0.2606], ["Si", 0.25, 0.25, 0.2606], ["Si", 0.0, 0.5, 0.2606], ["Si", 0.25, 0.75, 0.2606], ["Si", 0.5, 0.0, 0.2606], ["Si", 0.75, 0.25, 0.2606], ["Si", 0.5, 0.5, 0.2606], ["Si", 0.75, 0.75, 0.2606], ["Si", 0.125, 0.375, 0.2172], ["Si", 0.375, 0.125, 0.2172], ["Si", 0.125, 0.875, 0.2172], ["Si", 0.375, 0.625, 0.2172], ["Si", 0.625, 0.375, 0.2172], ["Si", 0.875, 0.125, 0.2172], ["Si", 0.625, 0.875, 0.2172], ["Si", 0.875, 0.625, 0.2172], ["Si", 0.0, 0.25, 0.1737], ["Si", 0.25, 0.0, 0.1737], ["Si", 0.0, 0.75, 0.1737], ["Si", 0.25, 0.5, 0.1737], ["Si", 0.5, 0.25, 0.1737], ["Si", 0.75, 0.0, 0.1737], ["Si", 0.5, 0.75, 0.1737], ["Si", 0.75, 0.5, 0.1737], ["Si", 0.125, 0.125, 0.1303], ["Si", 0.375, 0.375, 0.1303], ["Si", 0.125, 0.625, 0.1303], ["Si", 0.375, 0.875, 0.1303], ["Si", 0.625, 0.125, 0.1303], ["Si", 0.875, 0.375, 0.1303], ["Si", 0.625, 0.625, 0.1303], ["Si", 0.875, 0.875, 0.1303], ["Si", 0.0018, 0.9985, 0.086], ["Si", 0.2557, 0.2412, 0.089], ["Si", 0.0008, 0.4962, 0.0863], ["Si", 0.2521, 0.7483, 0.0871], ["Si", 0.5036, 0.9968, 0.0851], ["Si", 0.7547, 0.2456, 0.0838], ["Si", 0.5112, 0.4908, 0.0889], ["Si", 0.7507, 0.7479, 0.086], ["Si", 0.13, 0.3629, 0.0476], ["Si", 0.3712, 0.1153, 0.0424], ["Si", 0.1231, 0.8667, 0.0428], ["Si", 0.3895, 0.6214, 0.05], ["Si", 0.6248, 0.3671, 0.0402], ["Si", 0.8866, 0.1252, 0.0389], ["Si", 0.6293, 0.8734, 0.0403], ["Si", 0.8721, 0.6166, 0.0423], ["Si", 0.0432, 0.2282, 0.9965], ["Si", 0.2312, 0.0022, 0.9982], ["Si", 0.9783, 0.7588, 1.0], ["Si", 0.2764, 0.479, 0.0127], ["Si", 0.4652, 0.2679, 0.0006], ["Si", 0.7815, 0.9746, 0.9982], ["Si", 0.5204, 0.7207, 0.0012], ["Si", 0.7272, 0.5151, 0.9974], ["O", 0.6362, 0.5482, 0.8012], ["O", 0.4706, 0.311, 0.6591], ["O", 0.6024, 0.5227, 0.6519], ["O", 0.79, 0.1051, 0.6044], ["O", 0.2773, 0.7679, 0.6242], ["O", 0.5902, 0.1318, 0.5606], ["Si", 0.0492, 0.8864, 0.6683], ["Be", 0.1298, 0.4257, 0.6453], ["Si", 0.8792, 0.4375, 0.7463], ["O", 0.4519, 0.7596, 0.9574], ["O", 0.0451, 0.9202, 0.6192], ["O", 0.3537, 0.1451, 0.7061], ["O", 0.2098, 0.9106, 0.5603], ["Si", 0.5819, 0.1856, 0.782], ["O", 0.2625, 0.7981, 0.7977], ["O", 0.2341, 0.7178, 0.9165], ["O", 0.1483, 0.3624, 0.5982], ["Si", 0.3435, 0.8144, 0.9275], ["O", 0.6987, 0.4358, 0.8694], ["Be", 0.7249, 0.2698, 0.7041], ["O", 0.6295, 0.0489, 0.7921], ["O", 0.595, 0.0893, 0.8899], ["Be", 0.9325, 0.3551, 0.8378], ["O", 0.3693, 0.2496, 0.5683], ["O", 0.2299, 0.9674, 0.8411], ["Si", 0.3751, 0.2844, 0.8338], ["O", 0.3198, 0.757, 0.7109], ["O", 0.6591, 0.6376, 0.7262], ["Si", 0.4115, 0.7751, 0.4949], ["O", 0.1953, 0.335, 0.7647], ["O", 0.7006, 0.3026, 0.6506], ["O", 0.4582, 0.2868, 0.8766], ["O", 0.6916, 0.9821, 0.6692], ["O", 0.844, 0.0582, 0.876], ["O", 0.1126, 0.1546, 0.7118], ["O", 0.9201, 0.3967, 0.8856], ["Si", 0.7052, 0.4297, 0.8181], ["O", 0.9805, 0.3373, 0.735], ["Be", 0.8087, 0.0181, 0.6953], ["O", 0.1377, 0.1144, 0.9841], ["O", 0.0299, 0.5184, 0.6529], ["O", 0.5709, 0.3761, 0.585], ["Si", 0.7847, 0.3861, 0.9081], ["O", 0.0037, 0.5631, 0.4927], ["Si", 0.6739, 0.6377, 0.6747], ["O", 0.442, 0.1971, 0.798], ["Si", 0.0078, 0.3592, 0.5786], ["O", 0.4384, 0.9227, 0.662], ["O", 0.2339, 0.0118, 0.7631], ["O", 0.5023, 0.2044, 0.9553], ["Si", 0.322, 0.7076, 0.7602], ["O", 0.8076, 0.1268, 0.5217], ["O", 0.6779, 0.685, 0.5671], ["O", 0.0004, 0.2739, 0.5358], ["O", 0.8859, 0.8951, 0.4506], ["O", 0.9287, 0.5704, 0.73], ["Si", 0.7639, 0.776, 0.5396], ["O", 0.2589, 0.5727, 0.7592], ["O", 0.7024, 0.4885, 0.5167], ["Si", 0.7357, 0.1021, 0.9083], ["Si", 0.4445, 0.2636, 0.707], ["O", 0.0194, 0.0012, 0.8161], ["Be", 0.0306, 0.3986, 0.9191], ["O", 0.3972, 0.8441, 0.881], ["O", 0.0089, 0.104, 0.4718], ["O", 0.1805, 0.123, 0.602], ["Be", 0.2426, 0.2428, 0.5898], ["O", 0.013, 0.3093, 0.9556], ["O", 0.368, 0.379, 0.9889], ["Si", 0.1156, 0.0047, 0.5836], ["Si", 0.5802, 0.8943, 0.6788], ["O", 0.1419, 0.673, 0.5574], ["Si", 0.2484, 0.7719, 0.5717], ["Si", 0.608, 0.6693, 0.7731], ["Si", 0.3051, 0.4339, 0.7672], ["O", 0.2852, 0.7988, 0.4692], ["O", 0.908, 0.7322, 0.5456], ["O", 0.0857, 0.1001, 0.8883], ["Be", 0.9402, 0.9157, 0.744], ["O", 0.0533, 0.8519, 0.7613], ["O", 0.7366, 0.0252, 0.9521], ["Si", 0.9564, 0.1387, 0.5191], ["O", 0.9658, 0.499, 0.5684], ["Si", 0.8187, 0.2128, 0.6373], ["Si", 0.6491, 0.3865, 0.4869], ["Si", 0.1178, 0.3022, 0.7216], ["Si", 0.1412, 0.9288, 0.7938], ["Si", 0.5088, 0.2589, 0.5559], ["O", 0.6725, 0.7929, 0.7933], ["O", 0.6253, 0.621, 0.987], ["O", 0.6598, 0.2941, 0.804], ["O", 0.8175, 0.6404, 0.6615], ["Si", 0.2255, 0.0942, 0.8708], ["O", 0.5835, 0.4514, 0.4412], ["O", 0.7759, 0.4682, 0.9507], ["O", 0.8018, 0.955, 0.7473], ["O", 0.5373, 0.3094, 0.5075], ["O", 0.2821, 0.9241, 0.9572], ["O", 0.0079, 0.0344, 0.5502], ["Si", 0.4752, 0.1655, 0.9066], ["O", 0.5645, 0.8957, 0.7311], ["O", 0.4932, 0.8977, 0.4814], ["Be", 0.3193, 0.8545, 0.8422], ["O", 0.0371, 0.7428, 0.6784], ["O", 0.3606, 0.4217, 0.8153], ["Si", 0.5819, 0.3846, 0.6364], ["O", 0.3446, 0.0923, 0.9023], ["O", 0.7584, 0.304, 0.4673], ["O", 0.0223, 0.697, 0.9552], ["O", 0.4617, 0.688, 0.7752], ["O", 0.9507, 0.9606, 0.6953], ["O", 0.6269, 0.1014, 0.451], ["O", 0.1452, 0.6322, 0.4351], ["O", 0.2448, 0.2186, 0.843], ["O", 0.4682, 0.6389, 0.48], ["Si", 0.3188, 0.8375, 0.6677], ["O", 0.1884, 0.364, 0.6828], ["O", 0.7524, 0.3897, 0.7274], ["Si", 0.7257, 0.0654, 0.5596], ["O", 0.9213, 0.2999, 0.6163], ["O", 0.9567, 0.2265, 0.8287], ["Si", 0.0068, 0.62, 0.5413], ["O", 0.8274, 0.1676, 0.6872], ["O", 0.3541, 0.4146, 0.4526], ["O", 0.2017, 0.942, 0.6815], ["O", 0.5806, 0.2137, 0.7284], ["O", 0.7324, 0.9174, 0.5539], ["O", 0.7535, 0.2463, 0.9199], ["Si", 0.9563, 0.6148, 0.6802], ["Be", 0.6634, 0.559, 0.5536], ["O", 0.6012, 0.758, 0.6592], ["O", 0.8797, 0.8656, 0.987], ["O", 0.1132, 0.5049, 0.9097], ["Si", 0.6687, 0.923, 0.7672], ["O", 0.2095, 0.5748, 0.9814], ["O", 0.8549, 0.4371, 0.8015], ["Si", 0.2296, 0.0678, 0.7164], ["Si", 0.1424, 0.6203, 0.9383], ["Si", 0.973, 0.0978, 0.8522], ["O", 0.7309, 0.7577, 0.4885], ["O", 0.377, 0.7532, 0.545], ["O", 0.4106, 0.3847, 0.7343]]}, "structure_after_r2scan": {"lattice_angstrom": [[10.88, 0.0, 0.0], [0.0, 10.88, 0.0], [0.0, 0.0, 31.308]], "sites_fractional": [["Si", 0.9776, 0.0034, 0.4309], ["Si", 0.2653, 0.2895, 0.4527], ["Si", 0.0292, 0.5417, 0.4383], ["Si", 0.2329, 0.7481, 0.4225], ["Si", 0.5184, 0.9988, 0.437], ["Si", 0.7176, 0.2068, 0.4273], ["Si", 0.4408, 0.5337, 0.4433], ["Si", 0.7816, 0.7901, 0.4379], ["Si", 0.126, 0.374, 0.3994], ["Si", 0.3678, 0.1344, 0.4017], ["Si", 0.1205, 0.8949, 0.3883], ["Si", 0.3731, 0.6304, 0.3831], ["Si", 0.625, 0.3637, 0.3881], ["Si", 0.8707, 0.1263, 0.3852], ["Si", 0.6298, 0.8734, 0.3914], ["Si", 0.8745, 0.6326, 0.3962], ["Si", 0.005, 0.2587, 0.3491], ["Si", 0.2582, 0.0124, 0.349], ["Si", 0.9982, 0.753, 0.3482], ["Si", 0.2418, 0.493, 0.3478], ["Si", 0.4873, 0.2439, 0.3492], ["Si", 0.7466, 0.9969, 0.3452], ["Si", 0.5072, 0.7537, 0.3459], ["Si", 0.7521, 0.5038, 0.35], ["Si", 0.125, 0.125, 0.3041], ["Si", 0.375, 0.375, 0.3041], ["Si", 0.125, 0.625, 0.3041], ["Si", 0.375, 0.875, 0.3041], ["Si", 0.625, 0.125, 0.3041], ["Si", 0.875, 0.375, 0.3041], ["Si", 0.625, 0.625, 0.3041], ["Si", 0.875, 0.875, 0.3041], ["Si", 0.0, 0.0, 0.2606], ["Si", 0.25, 0.25, 0.2606], ["Si", 0.0, 0.5, 0.2606], ["Si", 0.25, 0.75, 0.2606], ["Si", 0.5, 0.0, 0.2606], ["Si", 0.75, 0.25, 0.2606], ["Si", 0.5, 0.5, 0.2606], ["Si", 0.75, 0.75, 0.2606], ["Si", 0.125, 0.375, 0.2172], ["Si", 0.375, 0.125, 0.2172], ["Si", 0.125, 0.875, 0.2172], ["Si", 0.375, 0.625, 0.2172], ["Si", 0.625, 0.375, 0.2172], ["Si", 0.875, 0.125, 0.2172], ["Si", 0.625, 0.875, 0.2172], ["Si", 0.875, 0.625, 0.2172], ["Si", 0.0, 0.25, 0.1737], ["Si", 0.25, 0.0, 0.1737], ["Si", 0.0, 0.75, 0.1737], ["Si", 0.25, 0.5, 0.1737], ["Si", 0.5, 0.25, 0.1737], ["Si", 0.75, 0.0, 0.1737], ["Si", 0.5, 0.75, 0.1737], ["Si", 0.75, 0.5, 0.1737], ["Si", 0.125, 0.125, 0.1303], ["Si", 0.375, 0.375, 0.1303], ["Si", 0.125, 0.625, 0.1303], ["Si", 0.375, 0.875, 0.1303], ["Si", 0.625, 0.125, 0.1303], ["Si", 0.875, 0.375, 0.1303], ["Si", 0.625, 0.625, 0.1303], ["Si", 0.875, 0.875, 0.1303], ["Si", 0.0022, 0.9986, 0.0858], ["Si", 0.2554, 0.2416, 0.0885], ["Si", 0.0012, 0.4958, 0.0862], ["Si", 0.2528, 0.7479, 0.087], ["Si", 0.504, 0.9962, 0.0851], ["Si", 0.7554, 0.2454, 0.0838], ["Si", 0.5111, 0.4912, 0.0888], ["Si", 0.7506, 0.7474, 0.086], ["Si", 0.1309, 0.3648, 0.0467], ["Si", 0.3722, 0.1149, 0.042], ["Si", 0.1242, 0.8666, 0.0426], ["Si", 0.3897, 0.6216, 0.0494], ["Si", 0.6257, 0.367, 0.0398], ["Si", 0.887, 0.1259, 0.0383], ["Si", 0.6292, 0.8727, 0.0398], ["Si", 0.8722, 0.6163, 0.0421], ["Si", 0.0446, 0.229, 0.9963], ["Si", 0.2308, 0.0032, 0.9981], ["Si", 0.9782, 0.7595, 0.0005], ["Si", 0.2792, 0.4784, 0.0118], ["Si", 0.4665, 0.2676, 0.0006], ["Si", 0.7829, 0.9736, 0.9984], ["Si", 0.5209, 0.7195, 0.0008], ["Si", 0.7266, 0.5161, 0.9972], ["O", 0.6392, 0.5499, 0.8005], ["O", 0.4723, 0.3111, 0.6582], ["O", 0.6024, 0.5216, 0.65], ["O", 0.79, 0.1059, 0.6027], ["O", 0.2772, 0.767, 0.6225], ["O", 0.5914, 0.1276, 0.5585], ["Si", 0.0489, 0.8848, 0.6665], ["Be", 0.1284, 0.4231, 0.6438], ["Si", 0.8797, 0.4358, 0.7455], ["O", 0.4503, 0.7605, 0.9574], ["O", 0.0459, 0.9164, 0.6174], ["O", 0.3543, 0.145, 0.7043], ["O", 0.2105, 0.9107, 0.559], ["Si", 0.5826, 0.1872, 0.7807], ["O", 0.2617, 0.7985, 0.7965], ["O", 0.2321, 0.7213, 0.9154], ["O", 0.1494, 0.3599, 0.5973], ["Si", 0.3427, 0.8157, 0.9274], ["O", 0.7009, 0.4345, 0.8688], ["Be", 0.7265, 0.2707, 0.702], ["O", 0.6319, 0.0508, 0.7902], ["O", 0.5971, 0.0898, 0.8888], ["Be", 0.933, 0.3517, 0.8375], ["O", 0.3694, 0.2426, 0.5681], ["O", 0.2335, 0.97, 0.8392], ["Si", 0.3769, 0.2844, 0.833], ["O", 0.3196, 0.7579, 0.7096], ["O", 0.6577, 0.6362, 0.7249], ["Si", 0.4137, 0.7792, 0.4926], ["O", 0.1953, 0.3348, 0.7635], ["O", 0.703, 0.3044, 0.6492], ["O", 0.4614, 0.287, 0.8752], ["O", 0.6921, 0.9802, 0.6671], ["O", 0.8452, 0.0559, 0.8755], ["O", 0.1128, 0.1536, 0.7105], ["O", 0.9213, 0.3941, 0.8847], ["Si", 0.7065, 0.4304, 0.8178], ["O", 0.98, 0.3346, 0.734], ["Be", 0.8085, 0.0182, 0.693], ["O", 0.1388, 0.1153, 0.9828], ["O", 0.03, 0.5176, 0.6518], ["O", 0.5697, 0.3673, 0.5838], ["Si", 0.7868, 0.3854, 0.9081], ["O", 0.0047, 0.5562, 0.4904], ["Si", 0.6727, 0.636, 0.6734], ["O", 0.4425, 0.1977, 0.7964], ["Si", 0.0107, 0.3588, 0.5761], ["O", 0.4379, 0.9222, 0.6604], ["O", 0.2364, 0.0127, 0.7614], ["O", 0.505, 0.2064, 0.9544], ["Si", 0.3219, 0.7081, 0.7591], ["O", 0.8114, 0.1302, 0.5201], ["O", 0.6802, 0.6931, 0.5648], ["O", 0.0049, 0.273, 0.5337], ["O", 0.887, 0.8947, 0.4489], ["O", 0.9303, 0.5683, 0.7292], ["Si", 0.7698, 0.7792, 0.5366], ["O", 0.2594, 0.5726, 0.7577], ["O", 0.6923, 0.488, 0.5142], ["Si", 0.7371, 0.1007, 0.9082], ["Si", 0.4452, 0.2635, 0.7058], ["O", 0.0205, 0.9973, 0.8158], ["Be", 0.0313, 0.4001, 0.9188], ["O", 0.3965, 0.8446, 0.8806], ["O", 0.0108, 0.0996, 0.4702], ["O", 0.1793, 0.1207, 0.6022], ["Be", 0.2426, 0.2394, 0.5885], ["O", 0.0154, 0.3085, 0.9545], ["O", 0.3698, 0.3778, 0.9878], ["Si", 0.1159, 0.0036, 0.5822], ["Si", 0.5797, 0.8939, 0.6771], ["O", 0.1452, 0.6721, 0.5546], ["Si", 0.2505, 0.7719, 0.5691], ["Si", 0.6081, 0.6692, 0.772], ["Si", 0.3052, 0.4336, 0.766], ["O", 0.285, 0.7995, 0.4681], ["O", 0.9123, 0.7307, 0.5428], ["O", 0.0878, 0.0991, 0.887], ["Be", 0.941, 0.9177, 0.7417], ["O", 0.0562, 0.8567, 0.7586], ["O", 0.7367, 0.0244, 0.952], ["Si", 0.9602, 0.138, 0.517], ["O", 0.9709, 0.4992, 0.5667], ["Si", 0.82, 0.2137, 0.6351], ["Si", 0.6428, 0.3838, 0.4843], ["Si", 0.1176, 0.3011, 0.7206], ["Si", 0.1434, 0.9302, 0.7925], ["Si", 0.5078, 0.2534, 0.5541], ["O", 0.6721, 0.794, 0.7914], ["O", 0.6252, 0.6209, 0.9846], ["O", 0.6598, 0.2961, 0.8025], ["O", 0.8169, 0.6393, 0.6611], ["Si", 0.2277, 0.0954, 0.8699], ["O", 0.5777, 0.448, 0.439], ["O", 0.7781, 0.4676, 0.9504], ["O", 0.8019, 0.9549, 0.745], ["O", 0.5341, 0.3047, 0.506], ["O", 0.2818, 0.9275, 0.9562], ["O", 0.0085, 0.0347, 0.5492], ["Si", 0.4782, 0.1667, 0.9061], ["O", 0.5646, 0.8979, 0.7294], ["O", 0.4921, 0.9033, 0.4794], ["Be", 0.319, 0.855, 0.842], ["O", 0.0357, 0.742, 0.6775], ["O", 0.3615, 0.4213, 0.8139], ["Si", 0.5825, 0.383, 0.6343], ["O", 0.347, 0.0944, 0.901], ["O", 0.7556, 0.3033, 0.4664], ["O", 0.0244, 0.6963, 0.9561], ["O", 0.4617, 0.6872, 0.7737], ["O", 0.9504, 0.9608, 0.6928], ["O", 0.6272, 0.1016, 0.4492], ["O", 0.1414, 0.6385, 0.4351], ["O", 0.2461, 0.2194, 0.8417], ["O", 0.4726, 0.6441, 0.4782], ["Si", 0.3185, 0.8367, 0.6659], ["O", 0.1868, 0.3635, 0.6818], ["O", 0.7536, 0.3893, 0.7259], ["Si", 0.7287, 0.0668, 0.5571], ["O", 0.9221, 0.3008, 0.6139], ["O", 0.9564, 0.223, 0.8274], ["Si", 0.0103, 0.6178, 0.5377], ["O", 0.8276, 0.1673, 0.6851], ["O", 0.3467, 0.428, 0.4574], ["O", 0.2014, 0.9414, 0.6799], ["O", 0.581, 0.214, 0.7271], ["O", 0.7405, 0.9199, 0.5513], ["O", 0.7557, 0.2452, 0.9189], ["Si", 0.956, 0.6133, 0.6792], ["Be", 0.6572, 0.5755, 0.5459], ["O", 0.5999, 0.7567, 0.6582], ["O", 0.8816, 0.8663, 0.9857], ["O", 0.1094, 0.5091, 0.908], ["Si", 0.6691, 0.9241, 0.7655], ["O", 0.2172, 0.5716, 0.9785], ["O", 0.8558, 0.435, 0.8004], ["Si", 0.2303, 0.0676, 0.7146], ["Si", 0.1431, 0.6215, 0.9377], ["Si", 0.9738, 0.0953, 0.8517], ["O", 0.7336, 0.7579, 0.4863], ["O", 0.3798, 0.7565, 0.5432], ["O", 0.41, 0.3846, 0.7328]]}, "definitions": "The barrier for holes is the channel's valence edge less the insulator's, and that for electrons is the insulator's conduction edge less the channel's. By our own rule, the glass's valence edge passes over one filled level for every 20 anions, which in oxides usually puts it 0.2 to 0.7 eV under the highest, and with nitrogen can put it further. Its conduction edge passes over up to as many empty levels that are spread over fewer than ten atoms.", "run_times": ["r²SCAN and HSE06 on the channel's crystal in our DFT code (8 atoms): 26 s on 16 vCPUs (Intel Xeon).", "melt, quench and vibrations of the glass with PET-MAD, 6 runs (126 atoms): 2,245 to 2,468 s each on 4 vCPUs (AMD EPYC).", "r²SCAN relaxation of the glass in our DFT code, 6 runs (126 atoms): 110 to 371 s each on 16 vCPUs (AMD EPYC).", "levels of the glass in our DFT code, once with HSE06 and twice with dielectric-dependent PBE0, 6 runs (126 atoms): 200 to 376 s each on 16 vCPUs (AMD EPYC, Intel Xeon).", "melt and quench of the insulator on the channel with PET-MAD, 10 runs (230 atoms): 702 to 1,488 s each on 16 vCPUs (AMD EPYC, Intel Xeon).", "r²SCAN relaxation of the stack in our DFT code, 10 runs (230 atoms): 87 to 315 s each on 16 vCPUs (AMD EPYC, Intel Xeon)."]}